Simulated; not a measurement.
{"title": "Selective deposition: binding and first reactions of GeH₄ [germane] on amorphous SiO₂ with 4.1 OH per nm²", "notation": "A star marks what is bound to the surface.", "series": [{"series": "Selective deposition: GeH₄ [germane] on each surface", "what_changes": "the surface"}, {"series": "Selective deposition: each precursor on amorphous SiO₂ with 4.1 OH per nm²", "what_changes": "the precursor"}], "method": {"slab": "The slab was cut from a glass that the learned potential PET-MAD-S 1.6 quenched from the melt, and that r²SCAN+rVV10 relaxed to zero stress. Its lower part is held, and the cut bonds there are capped with H or OH. That potential chose which silanols to condense, and annealed the top, and r²SCAN+rVV10 then chose among several forms. For this record DFT relaxed all but the 34 held atoms of the slab's 101 (Si₂₉H₁₂O₆₀), in a periodic cell of 12.05 by 12.04 Å at 91° (1.45 nm²) that is 27.5 Å high.", "dft": "Plane-wave PAW DFT, with a cutoff of 540 eV (around which the plane waves fade out), the Γ point alone, Gaussian smearing of 0.01 eV and a dipole correction. Each gas is one molecule in a box, at the same cutoff. Structures were converged on r²SCAN+rVV10's own forces, to 0.03 eV/Å unless a doubt says otherwise, by our optimiser, in which a learned potential only chooses the next point. Each energy is then a single point with a search for lower electronic states, magnetic ones included. The values in HSE06-D3(BJ), optB88-vdW, rev-vdW-DF2 and ωB97M-V are such single points on r²SCAN+rVV10's structures, and not those methods' own minima or saddles.", "search_for_poses": "Poses of the whole molecule were proposed by the learned potential PET-MAD-S 1.6.0 and another learned potential, from 208 starts and by brief heating. DFT relaxed 7 of the lowest. The bound state is the lowest that stayed whole, of those and of the reactions' own starts, and a lower one may exist.", "search_for_reactions": "The sorts of reaction were chosen by rule, from the molecule's groups and the face's sites. Each was searched with the potential PET-MAD (PET-MAD-S 1.6, learned from r²SCAN without spin), with D3(BJ) added, from many docked starts at a few sites of each kind and from the lowest poses, by climbing from half-made bonds and by driving them. A second search with a learned potential proposed further paths. DFT followed the likeliest paths of the likeliest sorts, going by their tops and by how firmly their products are held. A product is its own path's, and a lower one may lie at another site. A saddle has a negative curvature in DFT, and was followed down on both sides. No barrier was searched for between the gas, the bound state and a path's own start. A lower path, or another reaction altogether, may exist.", "warnings": "The optimiser's points go through the program's interface for dynamics, which can warn of a trajectory's energy whenever the search jumps to an unrelated structure. A real change of electronic state at a given structure shows against its single point, and is then listed as a doubt.", "states": "All of these are r²SCAN+rVV10's, unless a key names another method. An atom's number is its place in the cell, and a bonded neighbour is any atom within about 1.3 times the sum of the covalent radii, which at a saddle can be a mere contact. Energies count from the surface before the step, with any arriving gas far away. An imaginary wavenumber is from DFT's curvature along a direction that the optimiser's model gave, so its size is a lower limit. A slab's gap and edges are those of the whole thin slab at its k-points, surface states and underside included, so they aren't the material's own. Where a molecule has no bound empty level, its LUMO is a state of its box. The dipole is the whole cell's, and is positive where its positive end is on top. Lists of vibrations hold the other atoms still, and so can give a smaller imaginary one. Positions are those of the molecule and the atoms that hold it, with the vacuum along +z."}, "known_errors": ["This method's transition states missed our check against measurements: r²SCAN+rVV10 put 18 of 19, mostly of small molecules on silicon and metals, lower against the gas than experiments do, and was off by 0.38 eV on average (76% of their mean size, or 3.7 decades in a rate at 250 °C), and rev-vdW-DF2 by 0.30 eV (59%). A second check judged r²SCAN+rVV10's mean errors by pass marks that we fixed beforehand. Its measurements are mostly of small molecules, and its desorptions mostly of weakly bound ones, near 200 K. The 55 free-energy barriers to desorption from metals were 22% off, mostly too high, which passes, but is no better than guessing one value for all (rev-vdW-DF2 was 30% off, mostly too low, and misses). Without Au and Ag r²SCAN+rVV10's error is 32%, which would miss. The 31 on bare oxides and graphite were 18% off, which passes (rev-vdW-DF2 was 29% off, and misses). The 20 prefactors of desorption were 1.5 decades off, mostly too high, which only just passes, but is no better than guessing one value for all. The 16 free-energy barriers to a first reaction on metals were 26% off, mostly too low, which misses (rev-vdW-DF2 was 26% off, mostly too low, and misses). The 14 free-energy barriers to a layer's decomposition on metals were 51% off, mostly too high, which misses, and is no better than guessing one value for all (rev-vdW-DF2 was 50% off, and misses). The worst was four times too high, in a perfect layer that left its fragments no free site, and 3 more layers gave no value. The 10 chances that a precursor reacts at a collision were 4.2 decades off, too high in 8, which misses, and is no better than guessing one value for all (rev-vdW-DF2 was 4.0 decades off, too high in 8, and misses). About half of those references are our estimates from the dose that saturates a face, whereas the calculation is for its best site. The 12 chances that H₂ or CH₄ reacts at a collision with a metal were 1.6 decades off, too high in 12, which passes (rev-vdW-DF2 was 1.0 decades off, too high in 10, and passes). The 43 full layers' densities were 27% off, which misses. On metals the outcome was right for 42 of 43 molecules that react on heating, and 18 of 27 that leave whole, which misses. Another 5 of its slowest cases hadn't ended. No rate was checked for a precursor of Mo, Ru or Hf, on a native oxide, or for any precursor on a layer.", "In r²SCAN+rVV10, 39 bound states moved by 0.02 eV on average (1% of the binding), and by 0.2 eV at most. The tops of 34 fastest reactions moved by 0.11 eV (11% of the barrier): four were lower by 0.1 to 0.5 eV, and three were higher, the worst by 0.8 and 1.2 eV. Once a slower reaction's top fell by 0.5 eV, which made it the fastest. Both searches share their potentials and their rules for sites, so they can miss the same path.", "Outside the rates, energies are electronic ones, extrapolated to no smearing, with no zero-point, thermal or entropy terms and no spin–orbit coupling. They hold for this slab and coverage, and the slab's size wasn't varied for this case.", "The face is one ideal slab, without steps, defects or impurities other than any that its description names, and it carries one such molecule in each cell.", "These are calculated steps on ideal slabs, and no forecast of whether or where a film grows, even where the methods agree. A rule that we built on such steps called 22 of 50 published cases of selective deposition rightly (44%), where always saying “no selectivity” gets 25.", "The SiO₂ slab isn't in its lowest form. The values here count from the slab as it was prepared, unless they say otherwise."], "doubts": ["This is one patch of 1.5 nm² of one glass, whose sites differ from each other and from other patches'. It has strained small rings, and hollows about 5 Å deep."], "binding": {"reference": "The binding counts from another form of the surface, 0.02 eV below the prepared one in r²SCAN+rVV10, which was met in this search, so that the surface's own rearrangement isn't taken for binding. “The surface alone” below is that form, whose levels and dipole can differ from the prepared one's.", "value": {"quantity": "adsorption energy, which is negative where it binds. With its sign turned it's the barrier to desorption, if none lies in the way of adsorption", "eV": {"r²SCAN+rVV10": -0.32, "HSE06-D3(BJ)": -0.41, "optB88-vdW": -0.42, "rev-vdW-DF2": -0.29, "ωB97M-V": -0.36}, "agreement": "The slab's 5 methods with dispersion agree on the sign, and span 0.13 eV, or 41% of r²SCAN+rVV10's value."}, "relaxed_poses_above_the_lowest_in_r²SCAN+rVV10_eV": "0.00, 0.02, 0.02, 0.04, 0.06, 0.06, 0.06. These are the relaxations' own energies, before any search for a lower magnetic state.", "held_by": "no bond or hydrogen bond, going by distances", "shortest_distances_Å": {"its Ge to the face's O": 3.25}, "states": {"the surface alone": {"bonded_neighbours_Å": {"O89": "Si62 1.63, Si75 1.64", "O94": "H95 0.97, Si72 1.61"}, "bader_charges_e": {"O89": -1.67, "O94": -1.47}, "gap_eV": {"r²SCAN+rVV10": 6.19, "HSE06-D3(BJ)": 7.32}, "band_edges_from_the_vacuum_eV": {"r²SCAN+rVV10": {"highest_filled": -7.92, "lowest_empty": -1.73}, "HSE06-D3(BJ)": {"highest_filled": -8.86, "lowest_empty": -1.55}}, "dipole_e_Å": -0.34}, "the free molecule": {"bonded_neighbours_Å": {"Ge102": "H104 1.52, H106 1.52, H105 1.52, H103 1.52"}, "bader_charges_e": {"Ge102": 1.32}, "homo_lumo_gap_eV": {"r²SCAN+rVV10": 8.5, "HSE06-D3(BJ)": 8.66}}, "the bound molecule": {"bonded_neighbours_Å": {"O89": "Si62 1.63, Si75 1.64", "O94": "H95 0.97, Si72 1.61", "Ge102": "H104 1.52, H106 1.52, H105 1.52, H103 1.53"}, "bader_charges_e": {"O89": -1.68, "O94": -1.48, "Ge102": 1.34, "sum over the atoms from the gas": 0.02}, "gap_eV": {"r²SCAN+rVV10": 6.17, "HSE06-D3(BJ)": 7.15}, "dipole_e_Å": -0.39}}, "vibrations": {"method": "r²SCAN+rVV10, harmonic, with imaginary wavenumbers written as negative", "moving_atoms": "H4Ge", "zero_point_energy_less_the_reactants_eV": 0.04, "wavenumbers_per_cm": [2181, 2169, 2147, 2142, 939, 934, 822, 820, 816, 241, 190, 137, 46, 39, 28]}, "positions_Å": "Si62 1.17 6.12 12.74; Si72 8.27 6.40 14.72; Si75 1.16 8.44 14.37; O89 1.97 7.18 13.69; O94 7.13 7.31 15.39; H95 7.03 8.25 15.16; Ge102 4.30 5.72 15.50; H103 5.29 5.07 16.46; H104 4.10 7.17 15.89; H105 2.97 4.97 15.61; H106 4.82 5.61 14.08"}, "reactions": [{"sort": "exchange of its H with the face's O–H", "equation": "O–H* + GeH₄ → O–GeH₃* + H₂", "reacting_bonds": {"where_the_path's_search_began": "at an OH bonded to one Si, with that group's own hydrogen", "bonds_to_form": ["H101–H103", "Ge102–O100"], "bonds_to_break": ["O100–H101", "Ge102–H103"]}, "outcome": "One saddle was found on the path.", "clusters": "A value “on a cluster” is the slab's in ωB97M-V, plus the named method's less ωB97M-V's on H12GeO2Si2, which is cut from each structure around the reacting atoms, with H on its 6 cut bonds. A gas is its own cluster. Those runs are the DFT code's, all-electron and scalar-relativistic, with the functionals in x2c-TZVPPall with added diffuse functions, and with no counterpoise correction. CCSD(T) is on restricted Hartree–Fock orbitals, with a frozen core and frozen natural orbitals, in x2c-TZVPPall, and MP2 adds the step to x2c-QZVPPall with diffuse functions, without extrapolating. Whatever the cluster leaves out, such as most of a molecule's binding by dispersion, stays the hybrid's. As a test of the cut, the change from r²SCAN+rVV10 to ωB97M-V in the barrier differs by 0.02 eV between cluster and slab, or 1% of that value.", "reference": "Its energies count from the prepared surface, unlike the binding's. A barrier from the bound molecule, and the rates, take each state from its own form of the surface, and the plain difference of the two states' energies is 0.02 eV larger.", "values": [{"quantity": "barrier, from the bound molecule to the highest saddle", "eV": {"r²SCAN+rVV10": 1.71, "HSE06-D3(BJ)": 1.82, "optB88-vdW": 1.61, "rev-vdW-DF2": 1.58, "ωB97M-V": 1.8}, "agreement": "The slab's 5 methods with dispersion span 0.24 eV, or 14% of r²SCAN+rVV10's value."}, {"quantity": "energy of the highest saddle, from the reactants apart", "eV": {"r²SCAN+rVV10": 1.39, "CCSD(T) on a cluster": 1.56, "HSE06-D3(BJ)": 1.41, "optB88-vdW": 1.19, "rev-vdW-DF2": 1.29, "ωB97M-V": 1.44}, "agreement": "The slab's 5 methods with dispersion agree on the sign, and span 0.25 eV, or 18% of r²SCAN+rVV10's value."}, {"quantity": "reaction energy with all the products on the surface, from the reactants apart", "eV": {"r²SCAN+rVV10": -0.29, "CCSD(T) on a cluster": -0.31, "HSE06-D3(BJ)": -0.25, "optB88-vdW": -0.4, "rev-vdW-DF2": -0.24, "ωB97M-V": -0.32}, "agreement": "The slab's 5 methods with dispersion agree on the sign, and span 0.16 eV, or 55% of r²SCAN+rVV10's value."}, {"quantity": "reaction energy with the by-product in the gas, from the reactants apart", "eV": {"r²SCAN+rVV10": -0.23, "CCSD(T) on a cluster": -0.25, "HSE06-D3(BJ)": -0.18, "optB88-vdW": -0.32, "rev-vdW-DF2": -0.19, "ωB97M-V": -0.24}, "agreement": "The slab's 5 methods with dispersion agree on the sign, and span 0.14 eV, or 61% of r²SCAN+rVV10's value."}, {"quantity": "desorption energy of the by-product, which includes the surface's relaxation afterwards, with no barrier searched for", "eV": {"r²SCAN+rVV10": 0.06, "CCSD(T) on a cluster": 0.07, "HSE06-D3(BJ)": 0.07, "optB88-vdW": 0.08, "rev-vdW-DF2": 0.05, "ωB97M-V": 0.07}, "agreement": "The slab's 5 methods with dispersion agree on the sign, and span 0.03 eV, about a value near zero."}], "states": [{"state": "the path's start", "is": "a minimum", "energy_eV": -0.29, "lengths_Å": {"H101–H103": 3.07, "Ge102–O100": 3.82, "O100–H101": 0.97, "Ge102–H103": 1.52}, "bonded_neighbours_Å": {"O100": "H101 0.97, Si79 1.63", "H101": "O100 0.97", "Ge102": "H104 1.52, H106 1.52, H103 1.52, H105 1.53", "H103": "Ge102 1.52"}, "bader_charges_e": {"O100": -1.45, "H101": 0.62, "Ge102": 1.33, "H103": -0.32, "sum over the atoms from the gas": 0.04}, "gap_eV": {"r²SCAN+rVV10": 6.26, "HSE06-D3(BJ)": 7.4}, "dipole_e_Å": -0.5}, {"state": "the saddle", "is": "a saddle", "energy_eV": 1.38, "lengths_Å": {"H101–H103": 0.78, "Ge102–O100": 2.75, "O100–H101": 1.84, "Ge102–H103": 2.18}, "angles_deg": {"O100–H101–H103": 165, "Ge102–H103–H101": 80, "H101–O100–Ge102": 53, "H103–Ge102–O100": 62}, "imaginary_wavenumber_per_cm": 165, "bonded_neighbours_Å": {"O100": "Si79 1.57", "H101": "H103 0.78", "Ge102": "H104 1.50, H105 1.50, H106 1.52, O92 2.11", "H103": "H101 0.78"}, "bader_charges_e": {"O100": -1.58, "H101": 0.16, "Ge102": 1.58, "H103": -0.13}, "gap_eV": {"r²SCAN+rVV10": 4.73, "HSE06-D3(BJ)": 5.72}, "dipole_e_Å": -0.3, "other_bonds_since_the_reactants": "O92–Ge102 formed"}, {"state": "the path's end", "is": "a minimum", "energy_eV": -0.29, "lengths_Å": {"H101–H103": 0.74, "Ge102–O100": 1.81, "O100–H101": 2.94, "Ge102–H103": 3.49}, "bonded_neighbours_Å": {"O100": "Si79 1.60, Ge102 1.81", "H101": "H103 0.74", "Ge102": "H105 1.51, H104 1.51, H106 1.52, O100 1.81", "H103": "H101 0.74"}, "bader_charges_e": {"O100": -1.53, "H101": 0.0, "Ge102": 1.66, "H103": 0.0}, "gap_eV": {"r²SCAN+rVV10": 6.23, "HSE06-D3(BJ)": 7.24}, "dipole_e_Å": -0.49}, {"state": "the surface after the step", "is": "a minimum", "lengths_Å": {"Ge102–O100": 1.81}, "bonded_neighbours_Å": {"O100": "Si79 1.60, Ge102 1.81", "Ge102": "H105 1.51, H104 1.51, H106 1.52, O100 1.81"}, "bader_charges_e": {"O100": -1.53, "Ge102": 1.66}, "gap_eV": {"r²SCAN+rVV10": 6.22, "HSE06-D3(BJ)": 7.24}, "band_edges_from_the_vacuum_eV": {"r²SCAN+rVV10": {"highest_filled": -8.11, "lowest_empty": -1.89}, "HSE06-D3(BJ)": {"highest_filled": -8.92, "lowest_empty": -1.68}}, "dipole_e_Å": -0.49}, {"state": "the leaving gas", "is": "a molecule of H₂", "lengths_Å": {"H101–H103": 0.74}, "bonded_neighbours_Å": {"H101": "H103 0.74", "H103": "H101 0.74"}, "bader_charges_e": {"H101": 0.0, "H103": 0.0}, "homo_lumo_gap_eV": {"r²SCAN+rVV10": 10.91, "HSE06-D3(BJ)": 11.49}}], "vibrations_at_its_top": {"method": "r²SCAN+rVV10, harmonic, with imaginary wavenumbers written as negative", "moving_atoms": "H6GeO2", "zero_point_energy_less_the_reactants_eV": 0.0, "wavenumbers_per_cm": [3820, 3781, 2300, 2258, 2173, 1035, 1031, 894, 861, 855, 800, 739, 718, 715, 646, 503, 373, 351, 279, 265, 247, 217, 171, 134, 92, 35, -161]}, "positions_Å": {"the saddle": "Si79 11.17 6.57 14.87; O92 11.30 0.87 15.69; O100 11.09 5.31 15.81; H101 12.15 4.78 17.21; Ge102 11.79 2.75 16.50; H103 12.56 4.37 17.73; H104 12.57 3.16 15.29; H105 10.36 3.05 16.79; H106 12.58 2.07 17.61", "the surface after the step": "Si79 11.21 6.65 14.91; O100 11.18 5.47 15.99; Ge102 11.59 3.70 16.09; H104 12.49 3.41 14.91; H105 10.20 3.10 16.03; H106 12.26 3.53 17.44"}}, {"sort": "loss of a proton from its Ge–H to the face's O", "equation": "GeH₄ → GeH₃* + H*, with the H going to the face's O, opening one of the face's Si–O bonds", "reacting_bonds": {"where_the_path's_search_began": "with the molecule's H brought to an O atom bonded to two Si, and its Ge to a Si atom bonded to four O, across the bond between those", "bonds_to_form": ["H105–O89", "Ge102–Si62"], "bonds_to_break": ["Ge102–H105", "O89–Si62"]}, "outcome": "One saddle was found on the path.", "reference": "Its energies count from another form of the surface, 0.02 eV below the prepared one in r²SCAN+rVV10.", "values": [{"quantity": "barrier, from the bound molecule to the highest saddle", "eV": {"r²SCAN+rVV10": 2.43, "HSE06-D3(BJ)": 2.39, "optB88-vdW": 2.47, "rev-vdW-DF2": 2.37, "ωB97M-V": 2.66}, "agreement": "The slab's 5 methods with dispersion span 0.29 eV, or 12% of r²SCAN+rVV10's value."}, {"quantity": "energy of the highest saddle, from the reactants apart", "eV": {"r²SCAN+rVV10": 2.11, "HSE06-D3(BJ)": 1.98, "optB88-vdW": 2.04, "rev-vdW-DF2": 2.08, "ωB97M-V": 2.3}, "agreement": "The slab's 5 methods with dispersion agree on the sign, and span 0.32 eV, or 15% of r²SCAN+rVV10's value."}, {"quantity": "reaction energy with all the products on the surface, from the reactants apart", "eV": {"r²SCAN+rVV10": 0.47, "HSE06-D3(BJ)": 0.32, "optB88-vdW": 0.45, "rev-vdW-DF2": 0.55, "ωB97M-V": 0.49}, "agreement": "The slab's 5 methods with dispersion agree on the sign, and span 0.23 eV, or 49% of r²SCAN+rVV10's value."}], "states": [{"state": "the saddle", "is": "a saddle", "energy_eV": 2.11, "lengths_Å": {"H105–O89": 1.2, "Ge102–Si62": 2.7, "Ge102–H105": 1.87, "O89–Si62": 1.84}, "angles_deg": {"Ge102–H105–O89": 165, "Si62–O89–H105": 70, "H105–Ge102–Si62": 43, "O89–Si62–Ge102": 82}, "imaginary_wavenumber_per_cm": 1116, "bonded_neighbours_Å": {"Si62": "O68 1.63, O49 1.65, O56 1.65, O89 1.84, H105 1.83, Ge102 2.70", "O89": "H105 1.20, Si75 1.64, Si62 1.84", "Ge102": "H106 1.52, H103 1.53, H104 1.54, H105 1.87, Si62 2.70", "H105": "O89 1.20, Si62 1.83, Ge102 1.87"}, "bader_charges_e": {"Si62": 3.13, "O89": -1.56, "Ge102": 0.85, "H105": 0.2, "sum over the atoms from the gas": 0.11}, "gap_eV": {"r²SCAN+rVV10": 4.96, "HSE06-D3(BJ)": 5.62}, "dipole_e_Å": -0.31}, {"state": "the path's end", "is": "a minimum", "energy_eV": 0.47, "lengths_Å": {"H105–O89": 0.97, "Ge102–Si62": 2.37, "Ge102–H105": 3.93, "O89–Si62": 3.31}, "bonded_neighbours_Å": {"Si62": "O56 1.61, O68 1.62, O49 1.67, Ge102 2.37", "O89": "H105 0.97, Si75 1.62", "Ge102": "H104 1.52, H106 1.52, H103 1.53, Si62 2.37", "H105": "O89 0.97"}, "bader_charges_e": {"Si62": 2.55, "O89": -1.52, "Ge102": 0.92, "H105": 0.66, "sum over the atoms from the gas": 0.67}, "gap_eV": {"r²SCAN+rVV10": 5.91, "HSE06-D3(BJ)": 6.62}, "dipole_e_Å": -0.38}]}], "rates": {"about": "Rates are by transition-state theory, from each named method's energies on r²SCAN+rVV10's structures, with a value for each temperature. The spread is the range of the methods' logarithms. rev-vdW-DF2 and optB88-vdW are close kin, so their agreement shows little. Gases are ideal, with their translation, rigid rotation, symmetry number and spin. Calculated vibrations are r²SCAN+rVV10's harmonic ones, of the whole molecule and of the surface's light atoms that it engages. A small imaginary one counts as real, and any under 50 cm⁻¹ is raised to that. Estimated vibrations come from a rule of ours, which turns a gas's rigid motions into soft vibrations and is fitted to calculated ones, so their prefactors are only typical ones. On 919 calculated states, most of them outside that fit, it misses the free energy's thermal part by 12% on average (about 13-fold in a rate at 280 °C), and by far more with bulky ligands, so it's shifted to match a like calculated state where there is one. Every site is taken to cover 0.2 nm², to match the calculated one, to ignore its neighbours and to trap each molecule that strikes it while it's empty. Desorption follows from that by detailed balance. “At once” marks a constant over kT/h, about 10¹³ s⁻¹, where this theory fails and no spread is given. A reaction's rate is how fast an unreacted site is converted for good, if that were its only reaction. A product can fall back until its by-product leaves, or until a further step uses it up, which is assumed to take a second. Only the time that a site spends unreacted is counted, so a rate can exceed that step's. The rate includes the wait for a molecule, so it can't exceed the collisions, and methods that all reach that limit may still differ on the barrier. Tunnelling, other conformers and a weakly bound molecule's free gliding are left out, so the spread isn't the whole error. These are single steps on an ideal face, and not rates of growth.", "celsius": [150, 250, 350, 450], "gas_pressure_Pa": 10, "log10_collisions_with_a_site_per_second": [4.5, 4.4, 4.4, 4.3], "the_whole_molecule": {"vibrations": "calculated", "entropy_of_adsorption_J_per_mol_K_at_250_C_and_1_bar": -116, "desorption": {"log10_prefactor_per_second_at_250_C": 14.2, "arrhenius_activation_energy_eV_at_250_C": {"r²SCAN+rVV10": 0.21, "rev-vdW-DF2": 0.18, "optB88-vdW": 0.31, "HSE06-D3(BJ)": 0.3, "ωB97M-V": 0.25}, "log10_rate_constant_per_second": {"r²SCAN+rVV10": [11.7, 12.2, 12.5, 12.7], "rev-vdW-DF2": [12.1, 12.5, 12.8, 12.9], "optB88-vdW": [10.5, 11.2, 11.7, 12.0], "HSE06-D3(BJ)": [10.7, 11.4, 11.8, 12.1], "ωB97M-V": [11.2, 11.8, 12.2, 12.4], "spread": [1.6, 1.3, 1.1, 0.9]}}, "log10_share_of_sites_taken_if_it_did_not_react": {"r²SCAN+rVV10": [-7.3, -7.8, -8.2, -8.4], "rev-vdW-DF2": [-7.6, -8.1, -8.4, -8.6], "optB88-vdW": [-6.0, -6.8, -7.3, -7.7], "HSE06-D3(BJ)": [-6.2, -7.0, -7.4, -7.8], "ωB97M-V": [-6.8, -7.4, -7.8, -8.1], "spread": [1.6, 1.3, 1.1, 0.9]}}, "reactions": [{"equation": "O–H* + GeH₄ → O–GeH₃* + H₂", "vibrations": "calculated", "over_its_transition_state_from_the_bound_molecule": {"log10_prefactor_per_second_at_250_C": 11.3, "arrhenius_activation_energy_eV_at_250_C": {"r²SCAN+rVV10": 1.65, "rev-vdW-DF2": 1.53, "optB88-vdW": 1.56, "HSE06-D3(BJ)": 1.77, "ωB97M-V": 1.75}, "log10_rate_constant_per_second": {"r²SCAN+rVV10": [-8.4, -4.7, -2.1, -0.3], "rev-vdW-DF2": [-6.9, -3.5, -1.1, 0.6], "optB88-vdW": [-7.3, -3.7, -1.3, 0.4], "HSE06-D3(BJ)": [-9.8, -5.8, -3.0, -1.1], "ωB97M-V": [-9.6, -5.6, -2.9, -0.9], "spread": [2.9, 2.3, 1.9, 1.7]}}, "log10_reverse_rate_constant_per_second": {"r²SCAN+rVV10": [-9.8, -5.9, -3.3, -1.4], "rev-vdW-DF2": [-8.0, -4.5, -2.1, -0.4], "optB88-vdW": [-8.6, -5.0, -2.5, -0.8], "HSE06-D3(BJ)": [-9.6, -5.8, -3.2, -1.3], "ωB97M-V": [-10.7, -6.7, -3.9, -2.0], "spread": [2.7, 2.2, 1.8, 1.6]}, "desorption_of_its_by_product": {"log10_prefactor_per_second_at_250_C": 12.7, "log10_rate_constant_per_second": {"r²SCAN+rVV10": ["at once", 13.0, 12.9, 12.9], "rev-vdW-DF2": ["at once", "at once", 13.0, 12.9], "optB88-vdW": [12.8, 12.8, 12.8, 12.7], "HSE06-D3(BJ)": [12.9, 12.8, 12.8, 12.8], "ωB97M-V": [12.9, 12.9, 12.8, 12.8], "spread": [null, null, 0.2, 0.2]}}, "log10_chance_that_a_colliding_molecule_reacts_before_it_leaves": {"r²SCAN+rVV10": [-20.2, -16.9, -14.7, -13.0], "rev-vdW-DF2": [-19.0, -16.0, -13.9, -12.3], "optB88-vdW": [-17.8, -15.0, -13.0, -11.6], "HSE06-D3(BJ)": [-20.5, -17.1, -14.9, -13.2], "ωB97M-V": [-20.8, -17.4, -15.1, -13.4], "spread": [3.0, 2.4, 2.1, 1.8]}, "log10_rate_per_site_per_second_if_it_were_the_only_reaction": {"r²SCAN+rVV10": [-15.7, -12.5, -10.3, -8.6], "rev-vdW-DF2": [-14.6, -11.6, -9.5, -8.0], "optB88-vdW": [-13.3, -10.6, -8.7, -7.3], "HSE06-D3(BJ)": [-16.0, -12.7, -10.5, -8.8], "ωB97M-V": [-16.3, -13.0, -10.7, -9.0], "spread": [3.0, 2.4, 2.0, 1.7]}}, {"equation": "GeH₄ → GeH₃* + H*, with the H going to the face's O, opening one of the face's Si–O bonds", "note": "By r²SCAN+rVV10 at 350 °C its product mostly falls back, so its rate rests on the assumed further step, and would be higher if that is quicker.", "vibrations": "calculated and estimated", "over_its_transition_state_from_the_bound_molecule": {"log10_prefactor_per_second_at_250_C": 11.3, "log10_rate_constant_per_second": {"r²SCAN+rVV10": [-16.4, -11.1, -7.5, -4.9], "rev-vdW-DF2": [-15.7, -10.5, -7.0, -4.5], "optB88-vdW": [-16.9, -11.5, -7.8, -5.2], "HSE06-D3(BJ)": [-15.9, -10.7, -7.2, -4.7], "ωB97M-V": [-19.1, -13.3, -9.4, -6.5], "spread": [3.4, 2.8, 2.4, 2.0]}}, "log10_rate_per_site_per_second_if_it_were_the_only_reaction": {"r²SCAN+rVV10": [-23.7, -19.0, -16.7, -16.1], "rev-vdW-DF2": [-23.3, -18.8, -17.3, -16.7], "optB88-vdW": [-22.9, -18.3, -16.5, -16.0], "HSE06-D3(BJ)": [-22.2, -17.7, -15.4, -15.0], "ωB97M-V": [-25.9, -20.7, -17.3, -16.2], "spread": [3.7, 3.0, 1.9, 1.7]}}]}, "run_times": ["placing of the adsorbate's starts, by geometry alone: 3 s on 4 vCPUs (Intel Xeon).", "relaxations with a learned potential, and not DFT, 2 runs (106 atoms): 2 to 19 s each on one shared H100.", "anneals by molecular dynamics, and relaxations with a learned potential, and not DFT, 3 runs (104 to 106 atoms): 40 to 65 s each on one shared H100.", "search for poses with the learned potential PET-MAD-S 1.6.0 and D3 (106 atoms): 1,851 s on 16 vCPUs (AMD EPYC).", "r²SCAN+rVV10 relaxation, with the learned potential PET-MAD choosing the steps, 14 runs (101 to 106 atoms): 36 to 133 s each on 16 vCPUs (AMD EPYC, Intel Xeon).", "r²SCAN+rVV10 single point, with a search for lower electronic states, 14 runs (101 to 106 atoms): 39 to 152 s each on 16 vCPUs (AMD EPYC, Intel Xeon).", "r²SCAN+rVV10 relaxation of a molecule in the DFT code, with the learned potential PET-MAD choosing the steps, 2 runs (2 to 5 atoms): 10 to 23 s each on 8 vCPUs (AMD EPYC).", "r²SCAN+rVV10 single point of a molecule in the DFT code, with a search for lower electronic states, 2 runs (2 to 5 atoms): 16 to 21 s each on 8 vCPUs (AMD EPYC).", "search for the step's paths with the learned potential PET-MAD and D3(BJ), 2 runs (106 atoms): 2,453 to 4,166 s each on 16 vCPUs (AMD EPYC).", "first guesses at the step's saddles with the learned potential PET-MAD and D3(BJ), 2 runs (106 atoms): 390 to 402 s each on 16 vCPUs (AMD EPYC).", "searches for saddles and their ends with a learned potential, and not DFT, 6 runs (106 atoms): 18 to 194 s each on one shared H100.", "turning groups about their bonds, with no energies, 2 runs: 2 to 3 s each on 4 vCPUs (AMD EPYC).", "checks of the proposed structures with the learned potential PET-MAD and D3(BJ), 2 runs (106 atoms): 232 s each on 8 vCPUs (AMD EPYC).", "r²SCAN+rVV10 search for saddles and their ends in the DFT code, with the learned potential PET-MAD choosing the steps, 2 runs (106 atoms): 867 to 1,131 s each on 32 vCPUs (AMD EPYC, Intel Xeon).", "rev-vdW-DF2 single point of a molecule in the DFT code, with a search for lower electronic states, 2 runs (2 to 5 atoms): 21 to 33 s each on 8 vCPUs (Intel Xeon).", "optB88-vdW single point of a molecule in the DFT code, with a search for lower electronic states, 2 runs (2 to 5 atoms): 21 to 33 s each on 8 vCPUs (Intel Xeon).", "HSE06-D3(BJ) single point of a molecule in the DFT code, with a search for lower electronic states, 2 runs (2 to 5 atoms): 19 to 40 s each on 8 vCPUs (Intel Xeon).", "ωB97M-V single point of a molecule in the DFT code, with a search for lower electronic states, 2 runs (2 to 5 atoms): 38 to 66 s each on 8 vCPUs (AMD EPYC, Intel Xeon).", "rev-vdW-DF2 single point, with a search for lower electronic states, 4 runs (101 to 106 atoms): 27 to 52 s each on 16 vCPUs (AMD EPYC, Intel Xeon).", "optB88-vdW single point, with a search for lower electronic states, 4 runs (101 to 106 atoms): 28 to 76 s each on 16 vCPUs (AMD EPYC, Intel Xeon).", "HSE06-D3(BJ) single point, with a search for lower electronic states (101 atoms): 16 s on one H200.", "ωB97M-V single point, with a search for lower electronic states (101 atoms): 32 s on one H200.", "rev-vdW-DF2 single points on 4 structures in the DFT code, with a search for lower electronic states (106 atoms): 132 s on 16 vCPUs (AMD EPYC).", "optB88-vdW single points on 4 structures in the DFT code, with a search for lower electronic states (106 atoms): 134 s on 16 vCPUs (AMD EPYC).", "HSE06-D3(BJ) single points on 4 structures in the DFT code, with a search for lower electronic states (106 atoms): 986 s on 16 vCPUs (AMD EPYC).", "ωB97M-V single points on 4 structures in the DFT code, with a search for lower electronic states (106 atoms): 2,642 s on 16 vCPUs (Intel Xeon).", "HSE06-D3(BJ) single point, with a search for lower electronic states, 3 runs (101 to 106 atoms): 143 to 332 s each on 16 vCPUs (AMD EPYC, Intel Xeon).", "ωB97M-V single point, with a search for lower electronic states, 3 runs (101 to 106 atoms): 365 to 1,123 s each on 16 vCPUs (AMD EPYC, Intel Xeon).", "rev-vdW-DF2 single points on 3 structures in the DFT code, with a search for lower electronic states (106 atoms): 96 s on 16 vCPUs (AMD EPYC).", "optB88-vdW single points on 3 structures in the DFT code, with a search for lower electronic states (106 atoms): 204 s on 16 vCPUs (Intel Xeon).", "HSE06-D3(BJ) single points on 3 structures in the DFT code, with a search for lower electronic states (106 atoms): 1,770 s on 16 vCPUs (Intel Xeon).", "ωB97M-V single points on 3 structures in the DFT code, with a search for lower electronic states (106 atoms): 1,069 s on 16 vCPUs (AMD EPYC).", "r²SCAN+rVV10 force constants by finite differences in the DFT code, 6 runs (101 to 106 atoms): 102 to 1,040 s each on 16 vCPUs (AMD EPYC, Intel Xeon).", "r²SCAN+rVV10 force constants by finite differences in the DFT code, 2 runs (2 to 5 atoms): 42 to 137 s each on 8 vCPUs (Intel Xeon).", "single points of a molecule or a capped cluster in HSE06-D3(BJ), ωB97M-V, r²SCAN+rVV10, in a triple-zeta basis, in the DFT code, 7 runs (2 to 17 atoms): 5 to 13 s each on 8 vCPUs (Intel Xeon).", "CCSD(T) of a molecule or a capped cluster in a triple-zeta basis, with MP2 in a quadruple-zeta one, in the DFT code, 3 runs (2 to 12 atoms): 6 to 58 s each on 8 vCPUs (Intel Xeon).", "CCSD(T) of a molecule or a capped cluster in a triple-zeta basis, with MP2 in a quadruple-zeta one, in the DFT code, 4 runs (15 to 17 atoms): 29 to 43 s each on 16 vCPUs (AMD EPYC, Intel Xeon)."]}